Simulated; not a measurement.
{"formula": "DyMgSn", "space_group": "I4/mmm", "property": "phonon spectrum", "method": {"name": "harmonic phonons by finite displacements in r²SCAN", "program": "Our DFT code for the forces and phonopy 4.13 for the interpolation, with our own scripts for the force constants and sums", "known_error": "In our tests on crystals that r²SCAN makes metals without moments, the entropy at 298 K was typically 2% from the measured one and at worst 13% too low (13 crystals), the highest optical frequency at Γ, without any longitudinal shift, typically 4% and at worst 14% (14), and the zone's boundary wasn't tested."}, "notes": ["The force constants are from frozen waves at 10 distinct wavevectors, on a superlattice that is at least 12 Å across.", "The electrons are smeared by 0.15 eV, which weakens any anomaly that comes from the Fermi surface.", "The sums over the modes are given whether or not the crystal survives to each temperature, and leave out anharmonicity, thermal expansion and the electrons' part.", "The sums also lack the part of the 4f electrons that are held in the core.", "The k-points can move a metal's low modes far: in our tests a denser mesh raised one by half in one metal, and made a large imaginary one real in another.", "An instability that the Fermi surface causes between the calculated wavevectors could be missed, as could a weak one to a uniform strain.", "The Debye temperature is that of a Debye spectrum with the same mean frequency, and can lie far from the usual one, which rests on the sound waves.", "The dispersion's lines are in the reciprocal axes of the conventional cell, and run from Γ up to the wave that doubles the primitive cell. A point with * is interpolated, which is least sure for the lowest branches, and can make a real mode imaginary.", "Wavevectors q are in the reciprocal axes of the conventional cell.", "Our tests of these vibrations against measurement had no crystal with a partly filled 4f shell in the core.", "The values leave out spin–orbit coupling.", "The remaining notes are on the crystal's structure and ground state.", "Dy is calculated as trivalent, with its 4f electrons held in the core, so their moment and levels are left out. Its PAW file is pslibrary's, regenerated with an added f projector that was set by agreement with VASP.", "The ground state's values with spin–orbit coupling are our DFT code's without it, plus the changes that VASP finds in r²SCAN, since our DFT code can't add it with our PAW files that hold 4f electrons in the core."], "caution": "The crystal's structure or ground state is in some doubt; see the notes after the results.", "structure": {"cell": {"a": 4.382, "c": 15.848}, "sites": [["Dy", "4e", 0, 0, 0.1662], ["Mg", "4c", 0, 0.5, 0], ["Sn", "4e", 0, 0, 0.3637]], "relaxed_in": "r²SCAN", "starting_structure": "a calculated one from the Materials Project"}, "values": {"has_imaginary_modes": false, "highest_frequency_cm-1": 289, "optical_frequencies_at_gamma_cm-1": [65, 65, 88, 129, 131, 133, 133, 140, 140, 154, 154, 206, 229, 257, 257], "frequencies_at_zone_boundary_cm-1": {"q = (0, 0, 1)": [40, 40, 49, 49, 74, 91, 103, 129, 138, 138, 139, 139, 153, 153, 205, 235, 258, 258], "q = (1/2, 1/2, 0)": [66, 69, 73, 73, 79, 85, 117, 120, 126, 133, 137, 142, 144, 146, 216, 217, 255, 289], "q = (1/2, 0, 1/2)": [72, 84, 95, 96, 98, 102, 113, 118, 124, 127, 131, 133, 200, 201, 216, 223, 226, 226]}, "dispersion_cm-1": {"(ζ, 0, 0)": {"ζ = 0": [0, 0, 0, 65, 65, 88, 129, 131, 133, 133, 140, 140, 154, 154, 206, 229, 257, 257], "ζ = 1/4*": [42, 57, 70, 80, 84, 88, 120, 129, 130, 133, 137, 138, 170, 173, 210, 227, 246, 248], "ζ = 1/2": [77, 78, 96, 97, 98, 102, 113, 118, 123, 127, 131, 133, 200, 201, 216, 223, 226, 226], "ζ = 3/4*": [68, 68, 69, 69, 85, 93, 112, 127, 132, 132, 134, 140, 170, 171, 209, 229, 246, 247], "ζ = 1": [40, 40, 49, 49, 74, 91, 103, 129, 138, 138, 139, 139, 153, 153, 205, 235, 258, 258]}, "(ζ, ζ, 0)": {"ζ = 0": [0, 0, 0, 65, 65, 88, 129, 131, 133, 133, 140, 140, 154, 154, 206, 229, 257, 257], "ζ = 1/8*": [27, 30, 60, 67, 81, 88, 122, 132, 133, 135, 135, 141, 151, 174, 208, 228, 243, 261], "ζ = 1/4": [48, 57, 70, 85, 97, 99, 121, 123, 127, 131, 137, 140, 143, 205, 212, 215, 223, 270], "ζ = 3/8*": [61, 72, 77, 82, 84, 86, 121, 125, 128, 132, 138, 139, 140, 162, 216, 218, 246, 281], "ζ = 1/2": [66, 69, 73, 73, 79, 85, 117, 120, 126, 133, 137, 142, 144, 146, 216, 217, 255, 289]}, "(0, 0, ζ)": {"ζ = 0": [0, 0, 0, 65, 65, 88, 129, 131, 133, 133, 140, 140, 154, 154, 206, 229, 257, 257], "ζ = 1/4*": [12, 12, 23, 63, 63, 88, 126, 131, 134, 134, 140, 140, 154, 154, 206, 230, 257, 257], "ζ = 1/2": [23, 23, 46, 59, 59, 90, 119, 131, 135, 135, 140, 140, 154, 154, 205, 232, 258, 258], "ζ = 3/4*": [34, 34, 54, 54, 65, 91, 109, 130, 137, 137, 140, 140, 154, 154, 205, 234, 258, 258], "ζ = 1": [40, 40, 49, 49, 74, 91, 103, 129, 138, 138, 139, 139, 153, 153, 205, 235, 258, 258]}}, "density_of_states": {"bin_width_cm-1": 20, "percent_of_modes": [0, 1, 3, 13, 16, 5, 27, 6, 3, 3, 9, 8, 4, 2, 1]}, "mean_frequency_cm-1": 139, "mean_frequency_by_element_cm-1": {"Dy": 96, "Mg": 206, "Sn": 116}, "debye_temperature_of_the_mean_frequency_K": 268, "widest_gap_cm-1": 0, "zero_point_energy_meV_per_atom": 25.9, "vibrational_free_energy_meV_per_atom": {"50 K": 25, "100 K": 20, "200 K": -2, "298 K": -36, "600 K": -184, "1000 K": -440}, "vibrational_entropy_J_per_K_mol_atoms": {"50 K": 4.6, "100 K": 14.2, "200 K": 28.5, "298 K": 37.8, "600 K": 54.8, "1000 K": 67.5}, "isochoric_heat_capacity_J_per_K_mol_atoms": {"50 K": 9.4, "100 K": 17.8, "200 K": 22.7, "298 K": 23.9, "600 K": 24.7, "1000 K": 24.8}, "isochoric_specific_heat_at_298_K_J_per_g_K": 0.234, "mean_on_site_force_constant_N_per_m": {"Dy": 98, "Mg": 64, "Sn": 101}, "rms_displacement_along_one_axis_at_298_K_Å": {"Dy": 0.084, "Mg": 0.101, "Sn": 0.083}, "rms_displacement_along_one_axis_at_0_K_Å": {"Dy": 0.035, "Mg": 0.06, "Sn": 0.037}, "rms_displacement_by_axis_at_298_K_Å": {"Dy": {"c": 0.082, "perpendicular to c": 0.084}, "Mg": {"c": 0.097, "perpendicular to c": 0.103}, "Sn": {"c": 0.086, "perpendicular to c": 0.082}}}, "ground_state": {"method": "r²SCAN", "program": "our DFT code", "energy_above_hull_meV_per_atom": 0, "magnetic_order_without_4f_moments": "none"}, "notes_on_the_results": {"notes": ["The zone's boundary is listed only where a wave doubles the cell. The softest mode there has 48% of its kinetic energy on Dy and 43% on Sn, and moves the atoms mostly perpendicular to c.", "The spectrum has no gap wider than 6 cm⁻¹.", "The remaining notes are on the crystal's structure and ground state.", "Learned potentials relaxed some other structures of this formula and put them higher, and DFT didn't calculate them, so one may still be lower."]}, "run_times": {"this_property": ["Our DFT code, r²SCAN single point (6 atoms, 576 k-points): 25 s on 4 vCPUs (Intel Xeon).", "Our DFT code, r²SCAN single point, 39 runs: from 31 s (6 atoms, 576 k-points) to 2.6 min (24 atoms, 144 k-points) on 16 vCPUs, summing to 50 min.", "phonopy, phonon spectrum and thermal properties from given force constants (6 atoms): 2 s on 4 vCPUs (Intel Xeon).", "phonopy, phonon density of states from given force constants (6 atoms): 1 s on 4 vCPUs (Intel Xeon).", "phonopy, phonon dispersion from given force constants (6 atoms): 1 s on 4 vCPUs (Intel Xeon).", "Together these used 13 vCPU-hours."]}}